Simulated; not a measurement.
{"formula": "Cu2MgSiTe4", "space_group": "I-42m", "property": "Raman spectrum", "method": {"name": "harmonic modes at Γ, from force constants by displacements in r²SCAN+rVV10, and Born charges and Raman tensors by perturbation theory in r²SCAN, with Placzek's formula for a powder's areas at 532 nm and 300 K, off resonance", "program": "Our DFT code, with our own scripts for the modes, their symmetries and their areas", "known_error": "In our tests on 40 insulators, half of 110 measured Raman lines were met within 1.4%, and nine in ten within 7%; the line of largest area was the one that is measured strongest in 8 of 10 crystals (whose spectra we took from memory), and no efficiency was set against a measured one."}, "notes": ["Strongest means of largest area. Widths aren't calculated, and a narrow line may stand taller.", "Only a few kinds of bond are examined in naming a mode's motion, so it may also stretch others.", "Copper's filled 3d levels lie too high in r²SCAN, which often makes the gap far too narrow, so the electrons' response may be several times too large.", "Stability away from Γ wasn't calculated.", "The values leave out spin–orbit coupling.", "The remaining notes are on the crystal's structure and ground state.", "r²SCAN+rVV10 puts Cu's and Ag's filled d levels too high, so such a compound's gap is typically 0.6 to 1.1 eV too narrow, and can close.", "With spin–orbit coupling a gap in r²SCAN+rVV10 is usually too narrow, so it needn't be nearer the real one than the gap without."], "caution": "Some of these results are doubtful; see the notes after them.", "values": {"lines_allowed_by_symmetry": 14, "strongest_line_cm-1": 150, "strongest_line_percent_of_area": 56, "strongest_line_efficiency_1e-9_per_cm_per_sr": 17000, "total_efficiency_1e-9_per_cm_per_sr": 30000, "lines": [{"frequency_cm-1": 49, "symmetry": "E", "area_percent_of_strongest": null, "kinetic_energy_and_motion": "Te 70%, Cu 20%"}, {"frequency_cm-1": 65, "symmetry": "B1", "area_percent_of_strongest": 4, "kinetic_energy_and_motion": "Cu 60%, Te 40%"}, {"frequency_cm-1": 84, "symmetry": "E", "area_percent_of_strongest": 32, "kinetic_energy_and_motion": "Te 65%, Cu 29%"}, {"frequency_cm-1": 91, "symmetry": "B2", "area_percent_of_strongest": "<1", "kinetic_energy_and_motion": "Te 78%, Mg 16%"}, {"frequency_cm-1": 130, "symmetry": "A1", "area_percent_of_strongest": "<1", "kinetic_energy_and_motion": "Te 100%"}, {"frequency_cm-1": 144, "symmetry": "B2", "area_percent_of_strongest": "<1", "kinetic_energy_and_motion": "Cu 81%, Te 19%; stretches Cu–Te"}, {"frequency_cm-1": 150, "symmetry": "A1", "area_percent_of_strongest": 100, "kinetic_energy_and_motion": "Te 100%"}, {"frequency_cm-1": 158, "symmetry": "E", "area_percent_of_strongest": 7, "kinetic_energy_and_motion": "Cu 73%, Te 25%; stretches Cu–Te"}, {"frequency_cm-1": 174, "symmetry": "B1", "area_percent_of_strongest": 5, "kinetic_energy_and_motion": "Te 60%, Cu 40%; stretches Cu–Te"}, {"frequency_cm-1": 175, "symmetry": "E", "area_percent_of_strongest": 23, "kinetic_energy_and_motion": "Cu 59%, Te 41%; stretches Cu–Te"}, {"frequency_cm-1": 244, "symmetry": "E", "area_percent_of_strongest": 3, "kinetic_energy_and_motion": "Mg 86%"}, {"frequency_cm-1": 251, "symmetry": "B2", "area_percent_of_strongest": "<1", "kinetic_energy_and_motion": "Mg 76%, Te 21%"}, {"frequency_cm-1": 328, "symmetry": "E", "area_percent_of_strongest": "<1", "kinetic_energy_and_motion": "Si 88%; stretches Si–Te"}, {"frequency_cm-1": 358, "symmetry": "B2", "area_percent_of_strongest": 2, "kinetic_energy_and_motion": "Si 86%; stretches Si–Te"}], "optical_modes_by_where_symmetry_allows_them": {"Raman": "2A1 + 2B1", "Raman and infrared": "4B2 + 6E", "neither Raman nor infrared": "A2"}, "mean_electronic_permittivity": 9.25}, "structure": {"cell": {"a": 6.11, "c": 11.741}, "sites": [["Cu", "4d", 0, 0.5, 0.25], ["Mg", "2a", 0, 0, 0], ["Si", "2b", 0, 0, 0.5], ["Te", "8i", 0.232, 0.232, 0.3667]], "relaxed_in": "r²SCAN+rVV10", "starting_structure": "a calculated one, made by putting other elements into a structure from the Materials Project or the Crystallography Open Database and relaxing it with the learned potential PET-OMat"}, "ground_state": {"method": "r²SCAN+rVV10", "program": "our DFT code", "energy_above_hull_meV_per_atom": 25, "magnetic_order": "none"}, "repeats": [{"of": "the Raman spectrum", "report": ["Where the record gives no value, any figure that this repeat has for it isn't a value either.", "The force constants were calculated again, by displacements in VASP with r²SCAN+rVV10, on the first calculation's structure, with no atom relaxed again. The highest mode lies at 359 cm⁻¹. The line at 150 cm⁻¹ moves to 150. The strengths weren't repeated, so the choice of the strongest line is the first calculation's. They would be compared in PBEsol, whose gap here is under the 1 eV that VASP's permittivity needs to settle.", "A value that rests on strengths which weren't repeated (here the scattering efficiency of the strongest Raman line above 50 cm⁻¹; the scattering efficiency of all the Raman lines above 50 cm⁻¹, longitudinal ones aside; the share of the strongest Raman line in the spectrum's area) isn't checked by this."], "run_times": {"this_calculation": ["Our DFT code, r²SCAN+rVV10 finite-difference Γ-point phonons with their ground state (8 atoms, 432 k-points): 88 s on 16 vCPUs (AMD EPYC).", "Our DFT code, PBEsol DFPT Raman tensors and χ⁽²⁾ with their ground state (8 atoms, 4×4×4 k-mesh, 7×7×7 k-mesh for the density and further k-points of its own for the field's response): 7.1 min on 16 vCPUs (AMD EPYC)."]}}], "notes_on_the_results": {"notes": ["Its lines under 50 cm⁻¹ aren't counted among the strongest, in the shares or in the efficiencies. They lie close to the laser's own line, and their areas go nearly as the inverse square of an unsure frequency. As calculated, and in percent of the strongest line above 50 cm⁻¹, the area is 2 at 49 cm⁻¹.", "In the vibration at 150 cm⁻¹, with the largest move of an atom taken as 0.1 Å, the first-order changes of length include +0.10 Å for Si–Te (2.54 Å long) and −0.04 Å for Cu–Te (2.56 Å long).", "With a least direct gap of only 1.11 eV in r²SCAN+rVV10, the Raman strengths are rough, and in our test a gap of 1.2 eV gave ZnO the wrong strongest line. They grow fast as a gap narrows, so any error in the gap shows in them, and a laser of 2.33 eV that is near the real gap, or above it, gives other strengths, by resonance.", "Polar modes are given at their transverse frequencies, with only the Raman area that is scattered within about 15 cm⁻¹ of those. Their longitudinal and oblique waves scatter at other frequencies, up to 370 cm⁻¹, and are left out of the lines, the total and the shares."]}, "run_times": {"this_property": ["Our DFT code, r²SCAN+rVV10 finite-difference Γ-point phonons with their ground state (8 atoms, 5×5×5 k-mesh): 6 s on one H100 GPU.", "Our DFT code, r²SCAN DFPT permittivity and Born charges with their ground state (8 atoms, 5×5×5 k-mesh, further k-points of its own for the field's response): 84 s on 4 vCPUs (AMD EPYC).", "Our DFT code, r²SCAN DFPT Raman tensors and χ⁽²⁾ with their ground state (8 atoms, 4×4×4 k-mesh, 8×8×8 k-mesh for the density and further k-points of its own for the field's response): 3.8 min on 16 vCPUs (AMD EPYC).", "Together these used 66 vCPU-minutes and 6 s of an H100."]}}